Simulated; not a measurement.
{"formula": "Ba2Au4Ge3Si", "space_group": "P-4m2", "property": "plasma frequency and Fermi velocity", "method": {"name": "r²SCAN", "program": "The DFT code and BoltzTraP2 26.3.1", "known_error": "In our tests on 28 metals, its plasma frequencies missed the measured ones by 13% in the median and were mostly too high, most of all in the magnets Fe and FeSn, at 1.7 and 2.6 times the measured."}, "notes": ["BoltzTraP2 interpolated the bands from 228 irreducible k-points. The sums over the Fermi surface are at 300 K, without spin–orbit coupling. The plasma frequency is Drude's, unscreened. All electrons are taken to have one mean free path λ, which isn't calculated. Correlations that make electrons heavier are left out."], "values": {"plasma_frequency_eV": 4.45, "rms_fermi_velocity_1e5_m_per_s": 6.36, "resistivity_times_mean_free_path_1e-16_ohm_m2": 16.6, "lowest_plasma_frequency_eV": 3.2, "highest_plasma_frequency_eV": 4.96, "resistivity_times_mean_free_path_along_best_axis_1e-16_ohm_m2": 13.3, "resistivity_times_mean_free_path_along_worst_axis_1e-16_ohm_m2": 33.5}, "structure": {"cell": {"a": 4.605, "c": 10.57}, "sites": [["Ba", "2g", 0, 0.5, 0.2511], ["Au", "1a", 0, 0, 0], ["Au", "1b", 0.5, 0.5, 0], ["Au", "2g", 0, 0.5, 0.6161], ["Ge", "1c", 0.5, 0.5, 0.5], ["Ge", "2g", 0, 0.5, 0.871], ["Si", "1d", 0, 0, 0.5]], "relaxed_in": "r²SCAN", "starting_structure": "a calculated one from the Alexandria database"}, "ground_state": {"method": "r²SCAN", "program": "dft", "energy_above_hull_meV_per_atom": 43, "magnetic_order": "none"}, "notes_on_the_results": {"notes": ["The plasma frequency is 4.96 eV in the ab plane and 3.20 along c, with a root mean square of 4.45. On their own k-mesh, these sums have 0.42 states per eV and atom at the Fermi level.", "The resistivity times λ is 13.3 × 10⁻¹⁶ Ω m² in the ab plane and 33.5 along c, with a harmonic mean of 16.6."]}, "run_times": {"this_property": ["r²SCAN single point with band energies (10 atoms, 196 k-points, bands at 40 k-points): 29 s on 4 vCPUs (Intel Xeon).", "r²SCAN single point with band energies, 4 runs (10 atoms, 196 k-points): from 11 s (bands at 105 k-points) to 40 s (bands at 320 k-points) on 16 vCPUs (AMD EPYC), summing to 1.9 min.", "BoltzTraP2, band interpolation and Boltzmann transport, 3 runs (10 atoms, 5 bands): from 5 s (40 irreducible k-points) to 7 s (228 irreducible k-points) on 4 vCPUs (AMD EPYC), summing to 18 s.", "Together these used 34 vCPU-minutes."]}}